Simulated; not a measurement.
{"formula": "BaAs2", "space_group": "Pc", "property": "point defect", "of": {"defect": "P on As's site", "site": ["As", "2a", 0.1051, 0.4885, 0.2394]}, "method": {"name": "HSE06 supercell at one k-point, with the atoms held where r²SCAN+rVV10 left them after a search in PBEsol, and corrected for its size", "program": "VASP 6.6.1, with our DFT code for the band gap and the permittivities, and pydefect 0.10.1 for the correction", "known_error": "This sort of defect wasn't checked systematically, but donors' levels deeper than 0.1 eV were 0.3 eV from measured ones on average, and anion vacancies' 0.5 eV."}, "notes": ["VASP then ran HSE06 on one of the defect's structures and on the perfect cell, with the atoms held. Those are the states that were stable in r²SCAN or might become so, and the hybrid hasn't tested any other charge. The valence-band top is the perfect cell's highest level, moved by r²SCAN's step from its k-point to the true top, and the gap of 0.8 eV is HSE06's by our DFT code.", "An electron that might trap itself beside it wasn't sought. Only the nearest neighbours are listed, so longer bonds may be left out."], "caution": "The crystal's structure or ground state is in some doubt; see the notes after the results.", "values": {"host_band_gap_eV": 0.82, "stable_charges": [0], "transition_levels": []}, "structure": {"cell": {"a": 6.58, "b": 12.606, "c": 8.099, "beta": 127.96}, "sites": [["Ba", "2a", 0, 0.0771, 0], ["Ba", "2a", 0.2791, 0.2741, 0.5697], ["Ba", "2a", 0.5516, 0.4163, 0.2027], ["As", "2a", 0.1051, 0.4885, 0.2394], ["As", "2a", 0.4305, 0.0777, 0.9055], ["As", "2a", 0.5727, 0.1083, 0.4622], ["As", "2a", 0.7189, 0.155, 0.2526], ["As", "2a", 0.8529, 0.3439, 1.0026], ["As", "2a", 0.898, 0.3467, 0.7138]], "relaxed_in": "r²SCAN+rVV10", "starting_structure": "a measured one from the Crystallography Open Database"}, "ground_state": {"method": "r²SCAN+rVV10", "program": "our DFT code", "energy_above_hull_meV_per_atom": 0, "magnetic_order": "none"}, "notes_on_the_results": {"notes": ["Charges from +2 to −2 were calculated, in a supercell of 54 atoms whose images lie 10.4 Å apart. There, at one mean-value k-point, away from Γ, VASP relaxed 19 defect structures with PBEsol, and then, with r²SCAN+rVV10, the best at each charge that the defect held. A relaxation stops, often at its first step in the second functional, once it is predicted to gain under 4 meV more in the first or 8 meV in the second, and that gain is counted. One that runs out of steps may have up to 50 meV left. The size correction (after Kumagai and Oba) uses a static permittivity of 16 to 22 by axis. Of three sites it is on the one that is lowest at a charge of 0, by 0.08 and 0.14 eV in PBEsol. Its other charges were started only there, and on another site its levels may differ. Of the six sites that As has, only three were calculated.", "The defect is neutral at every Fermi level, with no level found in the gap. No positive state was found to be stable in the gap. No negative state was found to be stable in the gap.", "Counting from the valence-band top, the study from r²SCAN+rVV10's energies, in the same gap, has no level in the gap.", "At a charge of 0, it has 2 As at 2.31 Å, where As had 2 As at 2.42 Å.", "The remaining notes are on the crystal's structure and ground state.", "At its size, the gap in r²SCAN+rVV10 is typically 20 to 40% too narrow, by our tests, and can be under half the real one."]}, "run_times": {"this_property": ["Our DFT code, r²SCAN single point (18 atoms, 18 k-points): 29 s on 4 vCPUs (AMD EPYC).", "Our DFT code, r²SCAN single point (18 atoms, 80 k-points): 26 s on 16 vCPUs (AMD EPYC).", "Our DFT code, r²SCAN single point with band energies, 2 runs (18 atoms, 48 k-points): 47 s (bands at 21 k-points) and 56 s (bands at 108 k-points) on 16 vCPUs (AMD EPYC).", "Our DFT code, r²SCAN single point with band energies (18 atoms, 40 k-points, bands at 4 k-points): 43 s on 4 vCPUs (AMD EPYC).", "Our DFT code, HSE06 single point with band energies (18 atoms, 32 k-points, bands at 5 k-points): 5.3 min on 32 vCPUs (AMD EPYC).", "Our DFT code, r²SCAN DFPT Γ-point phonons, permittivity and Born charges with their ground state (18 atoms, 80 k-points, 196-point k-mesh for the density and further k-points of its own for the field's response): 11 min on 16 vCPUs (AMD EPYC).", "pydefect, finite-size charge corrections, 15 runs: 2 to 3 s each on 4 vCPUs (AMD EPYC), summing to 32 s.", "Its runs, timed or not, include those on the perfect crystal, and the semilocal search for the defect's structures."]}}